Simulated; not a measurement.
{"formula": "K2AgSrCl5", "space_group": "Cmc2_1", "property": "electric field gradients and quadrupole couplings", "method": {"name": "r²SCAN+rVV10", "program": "dft", "known_error": "In our tests on 74 crystals, 83 quadrupole couplings of various elements lay typically 10% from the measured ones, and within 25% four times in five, though small ones can be far off."}, "notes": ["The gradients are for atoms at rest. Vzz is the tensor's principal value of largest size. A coupling is the size of eQVzz/h, for the isotope's tabulated quadrupole moment Q (Stone, IAEA, INDC(NDS)-0833, 2021). A site's number counts its element's sites in the structure's order.", "The remaining notes are on the crystal's structure and ground state.", "r²SCAN+rVV10 puts Cu's and Ag's filled d levels too high, so such a compound's gap is typically 1 to 2 eV too narrow, and can close."], "caution": "Some of these results are doubtful; see the notes after them.", "structure": {"cell": {"a": 4.28, "b": 17.983, "c": 12.87}, "sites": [["K", "4a", 0, 0.1083, 0], ["K", "4a", 0, 0.1236, 0.3797], ["Ag", "4a", 0, 0.4805, 0.2235], ["Sr", "4a", 0, 0.206, 0.6781], ["Cl", "4a", 0, 0.0509, 0.6268], ["Cl", "4a", 0, 0.2869, 0.0271], ["Cl", "4a", 0, 0.305, 0.3272], ["Cl", "4a", 0, 0.3643, 0.6857], ["Cl", "4a", 0, 0.499, 0.9148]], "relaxed_in": "r²SCAN+rVV10", "starting_structure": "a calculated one from the Alexandria database"}, "values": {"sites": {"K1": {"Vzz_1e21_V_per_m2": 1.04, "asymmetry": 0.86, "isotope": "39K", "quadrupole_coupling_size_MHz": 1.52, "highest_NQR_line_MHz": 0.848}, "K2": {"Vzz_1e21_V_per_m2": 0.99, "asymmetry": 0.09, "isotope": "39K", "quadrupole_coupling_size_MHz": 1.44, "highest_NQR_line_MHz": 0.723}, "Ag": {"Vzz_1e21_V_per_m2": 9.65, "asymmetry": 0.5}, "Sr": {"Vzz_1e21_V_per_m2": 2.05, "asymmetry": 0.3, "isotope": "87Sr", "quadrupole_coupling_size_MHz": 15.1, "highest_NQR_line_MHz": 2.5}, "Cl1": {"Vzz_1e21_V_per_m2": 5.09, "asymmetry": 0.65, "Vzz_axis": "along a", "isotope": "35Cl", "quadrupole_coupling_size_MHz": 10.1, "highest_NQR_line_MHz": 5.38}, "Cl2": {"Vzz_1e21_V_per_m2": -2.3, "asymmetry": 0.38, "Vzz_axis": "towards a neighbouring K", "isotope": "35Cl", "quadrupole_coupling_size_MHz": 4.54, "highest_NQR_line_MHz": 2.33}, "Cl3": {"Vzz_1e21_V_per_m2": -1.33, "asymmetry": 0.83, "Vzz_axis": "at 83° to its shortest bond (to Sr)", "isotope": "35Cl", "quadrupole_coupling_size_MHz": 2.63, "highest_NQR_line_MHz": 1.46}, "Cl4": {"Vzz_1e21_V_per_m2": 2.85, "asymmetry": 0.25, "Vzz_axis": "along its bonds to Ag and Sr", "isotope": "35Cl", "quadrupole_coupling_size_MHz": 5.64, "highest_NQR_line_MHz": 2.85}, "Cl5": {"Vzz_1e21_V_per_m2": 6.65, "asymmetry": 0.01, "Vzz_axis": "towards a neighbouring Ag", "isotope": "35Cl", "quadrupole_coupling_size_MHz": 13.1, "highest_NQR_line_MHz": 6.57}}}, "ground_state": {"method": "r²SCAN+rVV10", "program": "dft", "energy_above_hull_meV_per_atom": 27, "magnetic_order": "none"}, "notes_on_the_results": {"notes": ["By Löwdin's projections, Cl1's p orbital along the axis of Vzz holds 1.82 electrons, and the two across it 1.88 each on average; Cl4's p orbital along the axis of Vzz holds 1.85 electrons, and the two across it 1.91 each on average; Cl5's p orbital along the axis of Vzz holds 1.84 electrons, and the two across it 1.94 each on average. These counts move charge from anions to cations, so they compare only between sites with like neighbours, and to about 0.03 electron. In our tests an imbalance of under 0.2 electron followed the gradient poorly.", "Where the asymmetry is near 1, Vzz's sign and axis say little."]}, "run_times": {"this_property": ["r²SCAN+rVV10 single point with electric field gradients (18 atoms, 96 k-points): 23 s on 16 vCPUs (Intel Xeon).", "r²SCAN+rVV10 single point (18 atoms, 96 k-points): 33 s on 16 vCPUs (Intel Xeon).", "Together these used 15 vCPU-minutes."]}}